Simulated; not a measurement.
{"formula": "NaSr3TaO6", "space_group": "R-3c", "property": "relaxed structure and formation energy", "method": {"name": "r²SCAN", "program": "dft", "known_error": "On oxides and halides in our tests, it missed measured formation enthalpies by 0.07 eV per atom and volumes by 1% on average. Its competing phases and elements may have used any of our builds. Put on one zero, their energies agreed within 0.13 meV per atom in nine of ten, but about one magnetic run in fifty ended in another state."}, "notes": ["A learned potential took the relaxation's first steps, and DFT finished it. No distortion of lower symmetry was looked for, except any that an order of spins or orbitals brings, so the crystal may be unstable against one.", "The values with spin–orbit coupling rest on a further run, with no atom moved. All the others leave it out.", "The hull is built from a list of measured and predicted phases of these elements, in the same method. Most of those were relaxed by a learned potential and then loosely by DFT, which in a few left the potential's cell as it was.", "In our tests the cohesive energies of 22 transition metals missed by 0.4 eV per atom on average, and a compound carries its elements' errors in proportion.", "The formation energy is relative to bcc Na, fcc Sr (ferromagnetic in r²SCAN, unlike the real metal; the moments lower that metal by about 8 meV per Sr atom), bcc Ta and O₂ molecules.", "Our list of phases has no other structure of this formula, so none was compared.", "In a wide-gap oxide of Ti, V, Nb, Ta, Mo or W, the gap in r²SCAN is typically 0 to 15% below the measured edge of absorption, by our tests."], "values": {"formation_energy_eV_per_atom": -3.048, "energy_above_hull_meV_per_atom": 0, "cohesive_energy_eV_per_atom": 5.91, "band_gap_eV": 4.4, "gap_is_direct": true, "least_direct_gap_eV": 4.4, "density_g_per_cm3": 5.83, "volume_Å3_per_atom": 14.56, "magnetic_order": "none", "formation_energy_with_spin_orbit_eV_per_atom": -3.047, "band_gap_with_spin_orbit_eV": 4.38, "least_direct_gap_with_spin_orbit_eV": 4.38, "dimensions_of_bonding": 3, "is_polar": false, "nearest_neighbours_Å": {"Ta–O": 2.0, "Na–O": 2.39, "Sr–O": 2.52}, "neighbours": {"Na": "6 O at 2.39 Å [distorted NaO₆ trigonal prism]", "Sr": "8 O (2 at 2.52, 4 at 2.62 and 2 at 2.90 Å)", "Ta": "6 O at 2.00 Å [TaO₆ octahedron]", "O": "1 Ta at 2.00 Å, 1 Na at 2.39 Å and 4 Sr (1 at 2.52, 2 at 2.62 and 1 at 2.90 Å)"}, "shortest_distances_of_other_pairs_Å": {"Na–Ta": 2.9, "Sr–Ta": 3.32, "Na–Sr": 3.44, "Sr–Sr": 3.72}, "lowest_mixture_of_other_formulas": [{"formula": "Sr6Ta2O11", "space_group": "P1", "share_of_atoms": 0.576, "formation_energy_eV_per_atom": -3.219, "structure_is_by_analogy": true}, {"formula": "Na3TaO4", "space_group": "C2/m", "share_of_atoms": 0.242, "formation_energy_eV_per_atom": -2.521, "structure_is_by_analogy": true}, {"formula": "SrO", "space_group": "Fm-3m", "share_of_atoms": 0.182, "formation_energy_eV_per_atom": -2.976, "structure_is_from": "the Materials Project"}], "energy_above_that_mixture_meV_per_atom": -42}, "structure": {"cell": {"a": 9.789, "c": 11.582}, "sites": [["Na", "6a", 0, 0, 0.25], ["Sr", "18e", 0.3509, 0, 0.25], ["Ta", "6b", 0, 0, 0], ["O", "36f", 0.0257, 0.1789, 0.4006]], "relaxed_in": "r²SCAN", "before_relaxation": {"source": "a calculated one from the Materials Project", "space_group": "R-3c", "cell": {"a": 9.884, "c": 11.712}, "sites": [["Na", "6a", 0, 0, 0.25], ["Sr", "18e", 0.3494, 0, 0.25], ["Ta", "6b", 0, 0, 0], ["O", "36f", 0.0271, 0.1797, 0.4009]]}}, "notes_on_the_results": {"notes": ["Through its 6 O, Na shares faces with 2 Ta, edges with 9 Sr, and corners with 6 Sr. Through its 8 O, Sr shares faces with 4 Sr and 2 Ta, edges with 3 Na and 4 Sr, and corners with 2 Na, 4 Sr and 2 Ta. Through its 6 O, Ta shares faces with 2 Na and 6 Sr, and corners with 6 Sr.", "The relaxed crystal is itself among the listed phases, one from the Materials Project, and the Materials Project or the COD lists a sample in its space group.", "No moments survive from a start with parallel spins.", "The band gap is direct, at the zone-boundary point k = (0.5, 0.5, 0). Here k is in the reciprocal axes of the conventional cell."]}, "run_times": {"relaxation_and_ground_state": ["r²SCAN single point, 3 runs (22 atoms): from 8 s (3×3×3 k-mesh) to 17 s (128 k-points) on 4 vCPUs (AMD EPYC), summing to 40 s.", "r²SCAN relaxation (22 atoms, 32 k-points, 4 steps): 16 s on 4 vCPUs (AMD EPYC).", "r²SCAN single point with band energies, 2 runs (22 atoms, 32 k-points): 11 s (bands at 42 k-points) and 12 s (bands at 61 k-points) on 16 vCPUs (AMD EPYC).", "r²SCAN single point with band energies (22 atoms, 32 k-points, bands at 23 k-points): 19 s on 4 vCPUs (AMD EPYC).", "r²SCAN+SOC single point with band energies (22 atoms, 3×3×3 k-mesh, bands at 8 k-points): 11 s on 16 vCPUs (AMD EPYC).", "Together these used 14 vCPU-minutes."]}}